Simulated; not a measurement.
{"formula": "CuIn5Te8", "space_group": "P-42m", "property": "phonon spectrum", "method": {"name": "harmonic phonons by finite displacements in r²SCAN+rVV10", "program": "The DFT code for the forces and phonopy 4.13 for the interpolation, with our own scripts for the force constants and sums", "known_error": "In our tests of r²SCAN on insulators without moments, the highest optical frequency at Γ, without any longitudinal shift, was typically 1.3% from the measured one (91 crystals) and the entropy at 298 K 1.2% (62), with nine in ten within about 6 and 4%, but one soft polar mode was 30% too low."}, "notes": ["The force constants are from frozen waves at 6 distinct wavevectors, on a superlattice that is at least 12 Å across.", "The LO–TO splitting is from Born charges and ε∞ found by perturbation theory with r²SCAN.", "The sums over the modes are given whether or not the crystal survives to each temperature, and leave out anharmonicity and thermal expansion.", "An instability between the calculated wavevectors could be missed, as could a weak one to a uniform strain.", "The Debye temperature is that of a Debye spectrum with the same mean frequency, and can lie far from the usual one, which rests on the sound waves.", "The dispersion's lines are in the reciprocal axes of the conventional cell, and run from Γ up to the wave that doubles the primitive cell. A point with * is interpolated, which is least sure for the lowest branches, and can make a real mode imaginary. At ζ = 0 the longitudinal modes have their shift for that direction.", "The values leave out spin–orbit coupling.", "The remaining notes are on the crystal's structure and ground state.", "r²SCAN+rVV10 puts Cu's and Ag's filled d levels too high, so such a compound's gap is typically 0.6 to 1.1 eV too narrow, and can close.", "With spin–orbit coupling a gap in r²SCAN+rVV10 is usually too narrow, so it needn't be nearer the real one than the gap without."], "structure": {"cell": {"a": 6.21, "c": 12.395}, "sites": [["Cu", "1a", 0, 0, 0], ["In", "1b", 0.5, 0.5, 0.5], ["In", "4m", 0, 0.5, 0.2382], ["Te", "4n", 0.2244, 0.2244, 0.3845], ["Te", "4n", 0.258, 0.258, 0.8984]], "relaxed_in": "r²SCAN+rVV10", "starting_structure": "a guess, made by putting other elements into another crystal's structure, and relaxing or resizing it with learned potentials"}, "values": {"has_imaginary_modes": false, "highest_frequency_cm-1": 191, "optical_frequencies_at_gamma_cm-1": [34, 34, 41, 41, 42, 46, 46, 57, 58, 58, 59, 59, 68, 68, 74, 98, 103, 117, 124, 134, 134, 134, 136, 136, 146, 146, 155, 155, 156, 168, 168, 171, 171, 172, 176, 176, 180, 180, 191], "frequencies_at_zone_boundary_cm-1": {"Z": [23, 23, 24, 24, 36, 36, 39, 39, 48, 48, 49, 51, 59, 59, 65, 67, 67, 72, 100, 105, 121, 126, 128, 131, 136, 136, 136, 146, 146, 154, 154, 160, 168, 168, 172, 172, 174, 175, 175, 178, 191, 191], "M": [26, 26, 30, 31, 32, 32, 38, 40, 42, 44, 44, 44, 58, 58, 66, 68, 80, 83, 115, 116, 116, 124, 130, 130, 133, 138, 138, 143, 151, 154, 154, 154, 168, 168, 171, 173, 174, 176, 176, 176, 186, 186], "A": [30, 30, 32, 35, 35, 35, 35, 38, 47, 47, 48, 51, 51, 51, 59, 62, 81, 89, 113, 121, 121, 122, 125, 125, 134, 137, 138, 142, 152, 154, 154, 154, 168, 168, 170, 172, 174, 176, 178, 178, 185, 185], "R": [32, 33, 40, 42, 45, 47, 50, 52, 52, 54, 55, 56, 60, 61, 61, 68, 69, 75, 99, 106, 111, 111, 120, 125, 130, 141, 142, 149, 154, 154, 157, 157, 168, 169, 171, 172, 172, 173, 176, 179, 184, 184], "X": [35, 36, 36, 39, 39, 41, 45, 48, 55, 55, 58, 60, 61, 61, 68, 68, 70, 71, 100, 106, 112, 113, 117, 124, 130, 140, 141, 149, 154, 155, 156, 157, 168, 170, 170, 171, 172, 174, 176, 176, 185, 186]}, "dispersion_cm-1": {"(ζ, 0, 0)": {"ζ = 0": [0, 0, 0, 34, 34, 41, 41, 42, 46, 47, 57, 58, 58, 59, 59, 68, 68, 74, 98, 103, 117, 124, 134, 134, 134, 136, 142, 146, 146, 155, 155, 156, 168, 168, 171, 172, 176, 176, 180, 180, 184, 191], "ζ = 1/4*": [23, 24, 34, 36, 40, 41, 45, 48, 50, 52, 54, 56, 58, 61, 62, 63, 69, 75, 98, 106, 114, 120, 124, 129, 132, 137, 144, 147, 152, 152, 156, 156, 168, 169, 172, 174, 174, 175, 176, 182, 183, 186], "ζ = 1/2": [35, 36, 36, 39, 39, 41, 45, 48, 55, 55, 58, 60, 61, 61, 68, 68, 70, 71, 100, 106, 112, 113, 117, 124, 130, 140, 141, 149, 154, 155, 156, 157, 168, 170, 170, 171, 172, 174, 176, 176, 185, 186]}, "(ζ, ζ, 0)": {"ζ = 0": [0, 0, 0, 34, 34, 41, 41, 42, 46, 47, 57, 58, 58, 59, 59, 68, 68, 74, 98, 103, 117, 124, 134, 134, 134, 136, 142, 146, 146, 155, 155, 156, 168, 168, 171, 172, 176, 176, 180, 180, 184, 191], "ζ = 1/4*": [22, 31, 36, 37, 41, 42, 45, 48, 48, 49, 52, 53, 54, 59, 61, 65, 74, 78, 102, 111, 114, 119, 122, 127, 132, 137, 146, 147, 149, 153, 155, 157, 169, 170, 172, 174, 174, 175, 175, 179, 182, 185], "ζ = 1/2": [26, 26, 30, 31, 32, 32, 38, 40, 42, 44, 44, 44, 58, 58, 66, 68, 80, 83, 115, 116, 116, 124, 130, 130, 133, 138, 138, 143, 151, 154, 154, 154, 168, 168, 171, 173, 174, 176, 176, 176, 186, 186]}, "(0, 0, ζ)": {"ζ = 0": [0, 0, 0, 34, 34, 41, 41, 42, 46, 46, 57, 58, 58, 59, 59, 67, 67, 76, 98, 103, 117, 124, 134, 134, 134, 136, 136, 146, 146, 155, 155, 160, 168, 168, 171, 171, 172, 176, 176, 180, 191, 191], "ζ = 1/4*": [13, 13, 19, 31, 31, 40, 40, 45, 48, 48, 50, 55, 58, 58, 63, 67, 67, 74, 99, 104, 119, 125, 131, 133, 135, 136, 136, 146, 146, 155, 155, 160, 168, 168, 171, 171, 173, 176, 176, 179, 191, 191], "ζ = 1/2": [23, 23, 24, 24, 36, 36, 39, 39, 48, 48, 49, 51, 59, 59, 65, 67, 67, 72, 100, 105, 121, 126, 128, 131, 136, 136, 136, 146, 146, 154, 154, 160, 168, 168, 172, 172, 174, 175, 175, 178, 191, 191]}}, "density_of_states": {"bin_width_cm-1": 10, "percent_of_modes": [0, 0, 3, 7, 12, 10, 7, 3, 1, 1, 3, 5, 5, 5, 5, 9, 4, 15, 5, 0]}, "mean_frequency_cm-1": 108, "mean_frequency_by_element_cm-1": {"Cu": 116, "In": 114, "Te": 102}, "debye_temperature_of_the_mean_frequency_K": 206, "widest_gap_cm-1": 9, "branch_groups": [{"branches": 18, "range_cm-1": [0, 89], "kinetic_energy_percent": {"Te": 58, "In": 36}}, {"branches": 14, "range_cm-1": [98, 160], "kinetic_energy_percent": {"Te": 65, "In": 21, "Cu": 14}}, {"branches": 10, "range_cm-1": [168, 191], "kinetic_energy_percent": {"In": 56, "Te": 44}}], "zero_point_energy_meV_per_atom": 20.0, "vibrational_free_energy_meV_per_atom": {"50 K": 18, "100 K": 10, "200 K": -20, "298 K": -62, "600 K": -235, "1000 K": -525}, "vibrational_entropy_J_per_K_mol_atoms": {"50 K": 9.5, "100 K": 21.0, "200 K": 36.2, "298 K": 45.8, "600 K": 62.9, "1000 K": 75.6}, "isochoric_heat_capacity_J_per_K_mol_atoms": {"50 K": 12.8, "100 K": 20.0, "200 K": 23.5, "298 K": 24.3, "600 K": 24.8, "1000 K": 24.9}, "isochoric_specific_heat_at_298_K_J_per_g_K": 0.205, "mean_on_site_force_constant_N_per_m": {"Cu": 59, "In": 112, "Te": 99}, "rms_displacement_along_one_axis_at_298_K_Å": {"Cu": 0.156, "In": 0.129, "Te": 0.127}, "rms_displacement_along_one_axis_at_0_K_Å": {"Cu": 0.056, "In": 0.044, "Te": 0.043}, "rms_displacement_by_axis_at_298_K_Å": {"Cu": {"c": 0.146, "perpendicular to c": 0.161}, "In": {"c": 0.129, "perpendicular to c": 0.129}, "Te": {"c": 0.121, "perpendicular to c": 0.129}}}, "ground_state": {"method": "r²SCAN+rVV10", "program": "dft", "energy_above_hull_meV_per_atom": 7, "magnetic_order": "none"}, "notes_on_the_results": {"notes": ["The optical frequencies at Γ are without the shift of the longitudinal modes, which takes none above the highest.", "The zone's boundary is listed only where a wave doubles the cell. The softest mode there has 63% of its kinetic energy on Te and 29% on In, and moves the atoms mostly perpendicular to c. Cu moves furthest.", "The remaining notes are on the crystal's structure and ground state.", "The crystal lies 7 meV per atom above another structure of this formula, one from the Materials Project in space group C2."]}, "run_times": {"this_property": ["r²SCAN+rVV10 single point (14 atoms, 128 k-points): 55 s on 4 vCPUs (Intel Xeon).", "r²SCAN+rVV10 single point, 57 runs: from 32 s (14 atoms, 128 k-points) to 3.2 min (28 atoms, 64 k-points) on 16 vCPUs (Intel Xeon), summing to 97 min.", "r²SCAN DFPT permittivity and Born charges with their ground state (14 atoms, 72 k-points, further k-points of its own for the field's response): 3.2 min on 16 vCPUs (Intel Xeon).", "phonopy, phonon spectrum and thermal properties from given force constants (14 atoms): 3 s on 4 vCPUs (Intel Xeon).", "phonopy, phonon density of states from given force constants (14 atoms): 1 s on 4 vCPUs (Intel Xeon).", "phonopy, phonon dispersion from given force constants (14 atoms): 1 s on 4 vCPUs (Intel Xeon).", "Together these used 27 vCPU-hours."]}}